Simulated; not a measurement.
{"formula": "ScMg2In", "space_group": "Amm2", "property": "plasma frequency and Fermi velocity", "method": {"name": "r²SCAN", "program": "The DFT code and BoltzTraP2 26.3.1", "known_error": "In our tests on 28 metals, its plasma frequencies missed the measured ones by 13% in the median and were mostly too high, most of all in the magnets Fe and FeSn, at 1.7 and 2.6 times the measured."}, "notes": ["BoltzTraP2 interpolated the bands from 510 irreducible k-points. The sums over the Fermi surface are at 300 K, without spin–orbit coupling. The plasma frequency is Drude's, unscreened. All electrons are taken to have one mean free path λ, which isn't calculated. Correlations that make electrons heavier are left out."], "caution": "The crystal's structure or ground state is in some doubt; see the notes after the results.", "structure": {"cell": {"a": 4.74, "b": 7.88, "c": 9.547}, "sites": [["Sc", "4d", 0, 0.2309, 0], ["Mg", "2a", 0, 0, 0.2616], ["Mg", "2b", 0.5, 0, 0.4942], ["Mg", "4e", 0.5, 0.231, 0.7605], ["In", "2a", 0, 0, 0.7292], ["In", "2b", 0.5, 0, 0.032]], "relaxed_in": "r²SCAN", "starting_structure": "a calculated one from the Open Quantum Materials Database"}, "values": {"plasma_frequency_eV": 4.04, "rms_fermi_velocity_1e5_m_per_s": 5.78, "resistivity_times_mean_free_path_1e-16_ohm_m2": 18.4, "lowest_plasma_frequency_eV": 3.6, "highest_plasma_frequency_eV": 4.76, "resistivity_times_mean_free_path_along_best_axis_1e-16_ohm_m2": 14.1, "resistivity_times_mean_free_path_along_worst_axis_1e-16_ohm_m2": 22.2}, "ground_state": {"method": "r²SCAN", "program": "dft", "energy_above_hull_meV_per_atom": 29, "magnetic_order": "none"}, "notes_on_the_results": {"notes": ["The plasma frequency is 4.76 eV along b, 3.66 along c and 3.60 along a, with a root mean square of 4.04. On their own k-mesh, these sums have 0.42 states per eV and atom at the Fermi level.", "The resistivity times λ is 14.1 × 10⁻¹⁶ Ω m² along b, 21.1 along a and 22.2 along c, with a harmonic mean of 18.4.", "The remaining notes are on the crystal's structure and ground state.", "The crystal's relaxation moved far from the starting structure.", "The crystal lies 29 meV per atom above another structure of this formula, one from Alexandria in space group P4/mmm."]}, "run_times": {"this_property": ["r²SCAN single point with band energies (8 atoms, 250 k-points, bands at 84 k-points): 35 s on 4 vCPUs (Intel Xeon).", "r²SCAN single point with band energies, 4 runs (8 atoms, 250 k-points): from 19 s (bands at 320 k-points) to 28 s (bands at 510 k-points) on 16 vCPUs (Intel Xeon), summing to 94 s.", "BoltzTraP2, band interpolation and Boltzmann transport, 3 runs (8 atoms, 5 bands): from 4 s (84 irreducible k-points) to 5 s (510 irreducible k-points) on 4 vCPUs (AMD EPYC), summing to 13 s.", "Together these used 28 vCPU-minutes."]}}